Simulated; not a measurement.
{"formula": "ScWC2", "space_group": "P6_3/mmc", "property": "electric field gradients and quadrupole couplings", "method": {"name": "r²SCAN", "program": "dft", "known_error": "In our tests on 74 crystals, 83 quadrupole couplings of various elements lay typically 10% from the measured ones, and within 25% four times in five, though small ones can be far off."}, "notes": ["The gradients are for atoms at rest. Vzz is the tensor's principal value of largest size. A coupling is the size of eQVzz/h, for the isotope's tabulated quadrupole moment Q (Stone, IAEA, INDC(NDS)-0833, 2021).", "Spin–orbit coupling is left out, which can move the gradients at and beside W. In our tests it moved some heavy elements' by next to nothing, and Bi's in Bi₂Se₃ by over half.", "We haven't compared a gradient at W with measurement, so the known error doesn't cover it."], "caution": "Some of these results are doubtful; see the notes after them.", "structure": {"cell": {"a": 3.106, "c": 10.598}, "sites": [["Sc", "2a", 0, 0, 0], ["W", "2c", "1/3", "2/3", 0.25], ["C", "4f", "1/3", "2/3", 0.6335]], "relaxed_in": "r²SCAN", "starting_structure": "a guess, made by putting other elements into another crystal's structure, and relaxing or resizing it with learned potentials"}, "values": {"sites": {"Sc": {"Vzz_1e21_V_per_m2": 1.05, "asymmetry": 0.0, "Vzz_axis": "along c", "isotope": "45Sc", "quadrupole_coupling_size_MHz": 5.6, "highest_NQR_line_MHz": 1.2}, "W": {"Vzz_1e21_V_per_m2": -13.6, "asymmetry": 0.0}, "C": {"Vzz_1e21_V_per_m2": 0.33, "asymmetry": 0.0}}}, "ground_state": {"method": "r²SCAN", "program": "dft", "energy_above_hull_meV_per_atom": 19, "magnetic_order": "none"}, "notes_on_the_results": {"notes": ["At W and C, a coarser mesh of k-points may change the gradient by up to a quarter, or by 0.04 × 10²¹ V/m² where it is small.", "The remaining notes are on the crystal's structure and ground state.", "The crystal lies 19 meV per atom above another structure of this formula, one from our own calculations in space group R-3m."]}, "run_times": {"this_property": ["r²SCAN single point with electric field gradients (8 atoms, 5,408 k-points): 7 s on 16 vCPUs (AMD EPYC).", "r²SCAN single point with electric field gradients (8 atoms, 2,400 k-points): 17 s on 4 vCPUs (Intel Xeon).", "Together these used 3.0 vCPU-minutes."]}}